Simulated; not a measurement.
{"formula": "Fe2ScTiO6", "space_group": "R3", "property": "band gap", "method": {"name": "HSE06, without phonons or spin–orbit coupling", "program": "dft", "known_error": "In our tests on 44 magnetic insulators of 3d metals, HSE06 missed the measured gap, mostly an edge of absorption, by 0.7 eV on average, and was usually too wide."}, "notes": ["The least direct gap is taken within one spin.", "HSE06's band edges were sought on its k-mesh, at points where the ground state's bands lie at or near their edges, and where its own levels pointed to a narrower gap. So a place that symmetry doesn't fix is usually taken from those bands, and is only rough.", "Coordinates of k are in the reciprocal axes of the conventional cell.", "The remaining notes are on the crystal's structure and ground state.", "r²SCAN+U can choose the wrong magnetic order, or give one to a crystal that really has none."], "values": {"band_gap_eV": 1.53, "gap_type": "between opposite spins", "valence_top_at": "near k = (0.44, −0.17, 1.15)", "conduction_bottom_at": "Γ", "least_direct_gap_eV": 2.55, "least_direct_gap_at": "near k = (0.41, 0.17, 0.39)", "sizes_of_the_largest_moments_within_atomic_spheres_μB": {"Fe": 4.0}}, "structure": {"cell": {"a": 5.182, "c": 13.82}, "sites": [["Fe", "3a", 0, 0, 0], ["Fe", "3a", 0, 0, 0.4952], ["Sc", "3a", 0, 0, 0.706], ["Ti", "3a", 0, 0, 0.2069], ["O", "9b", 0.0146, 0.3362, 0.2697], ["O", "9b", 0.0487, 0.6751, 0.7713]], "relaxed_in": "r²SCAN+U (U = 2.5 eV on Fe and 1.4 eV on Ti)", "starting_structure": "a calculated one from the Alexandria database"}, "ground_state": {"method": "r²SCAN+U", "program": "dft", "energy_above_hull_meV_per_atom": 41, "band_gap_eV": 1.0, "magnetic_order": "ferrimagnetic"}, "notes_on_the_results": {"notes": ["The valence top is in the majority spin, and the conduction bottom in the other."]}, "run_times": {"this_property": ["HSE06 single point with band energies (10 atoms, 4×4×4 k-mesh, bands at 2 k-points, spin-polarised): 25 s on 16 vCPUs (AMD EPYC)."]}}